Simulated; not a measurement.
{"formula": "CsK2PuO5", "space_group": "Immm", "property": "Bader charges", "method": {"name": "r²SCAN+U (U = 1 eV on Pu), with Bader's analysis of the density", "program": "our DFT code", "known_error": "In our tests on over 100 crystals, our DFT code's and VASP's mean charges of an element differed by 0.01 e in the median, and by about 0.3 e at most, in perchlorates, where our DFT code's match a calculation with all the electrons."}, "notes": ["Sites are numbered by element in the order of the structure's list, and are given only where an element's atoms differ by 0.05 e or more.", "A Bader charge is not an oxidation state: in a salt it's usually smaller, and in an alloy it also counts how the atoms share the space.", "Our own script averages the atoms' charges, and gives any maximum of the density on a bond between two like atoms of a non-metal or metalloid to those atoms.", "The values leave out spin–orbit coupling.", "The remaining notes are on the crystal's structure and ground state.", "With spin–orbit coupling a gap in r²SCAN+U is usually too narrow, so it needn't be nearer the real one than the gap without.", "r²SCAN+U can choose the wrong magnetic order, or give one to a crystal that really has none."], "caution": "The crystal's structure or ground state is in some doubt; see the notes after the results.", "values": {"mean_charges_e": {"Cs": 0.87, "K": 0.86, "Pu": 2.72, "O": -1.06}, "charges_of_unlike_sites_e": {"O1": -1.14, "O2": -1.04}, "mean_basin_volumes_Å3": {"Cs": 34.8, "K": 20.1, "Pu": 12.9, "O": 16.4}}, "structure": {"cell": {"a": 4.36, "b": 6.537, "c": 12.002}, "sites": [["Cs", "2a", 0, 0, 0], ["K", "4j", 0.5, 0, 0.2737], ["Pu", "2c", 0.5, 0.5, 0], ["O", "2d", 0.5, 0, 0.5], ["O", "8l", 0, 0.2057, 0.3848]], "relaxed_in": "r²SCAN+U (U = 1 eV on Pu)", "starting_structure": "a calculated one from the Alexandria database"}, "ground_state": {"method": "r²SCAN+U", "program": "our DFT code", "energy_above_hull_meV_per_atom": 0, "magnetic_order": "antiferromagnetic"}, "notes_on_the_results": {"notes": ["The remaining notes are on the crystal's structure and ground state.", "The ground state's moments on plutonium are the spins alone, without the orbital moments that spin–orbit coupling brings. The real moments on plutonium, and their order, may be quite different, or they may vanish."]}, "run_times": {"this_property": ["Our DFT code, r²SCAN+U single point with Bader charges (18 atoms, 144 k-points, spin-polarised): 18 s on 16 vCPUs (AMD EPYC)."]}}